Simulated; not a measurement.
{"formula": "CsBCl3", "space_group": "Pnnm", "property": "effective masses", "method": {"name": "r²SCAN+rVV10 without spin–orbit coupling or phonons, as the bare bands' conductivity masses, averaged over each edge's carriers at 300 K", "program": "The DFT code and BoltzTraP2 26.3.1", "known_error": "We have no test on bands as narrow as its holes', whose masses depend strongly on the functional, and whose real carriers often hop as small polarons, while in our tests the electrons' masses of 12 semiconductors were 8% off HSE06's."}, "notes": ["A carrier's mass is the harmonic mean over directions.", "The distance to the next band is the least at one k-point, among the states within 0.1 eV of the edge.", "Spin–orbit coupling splits a degenerate valence top, and can make the holes' density-of-states mass lighter.", "Values are capped at 50 mₑ. A heavier mass is only rough, and the interpolation's noise can make it far too light.", "Coordinates of k are in the reciprocal axes of the conventional cell.", "The remaining notes are on the crystal's structure and ground state.", "The gap of a halide in r²SCAN+rVV10 is typically 25 to 35% too narrow, by our tests."], "structure": {"cell": {"a": 7.44, "b": 10.137, "c": 7.055}, "sites": [["Cs", "4g", 0.0207, 0.2441, 0], ["B", "4g", 0.4042, 0.546, 0], ["Cl", "4g", 0.4571, 0.7295, 0], ["Cl", "8h", 0.2397, 0.01, 0.2832]], "relaxed_in": "r²SCAN+rVV10", "starting_structure": "a calculated one from the Alexandria database"}, "values": {"electron_mass_mₑ": 0.79, "electron_masses_by_direction_mₑ": {"along a": 0.7, "along b": 0.76, "along c": 0.95}, "electron_density_of_states_mass_mₑ": 2.2, "effective_density_of_conduction_states_at_300_K_per_cm3": 8e+19, "conduction_bottom_at": "zone-boundary point k = (0, 0.5, 0.5)", "distance_to_the_next_conduction_band_eV": 0.0, "hole_mass_mₑ": 6.5, "hole_masses_by_direction_mₑ": {"along a": 2.3, "along c": 44, "along b": "over 50"}, "hole_density_of_states_mass_mₑ": 12, "effective_density_of_valence_states_at_300_K_per_cm3": 9.9e+20, "valence_top_at": "zone-boundary point k = (0.5, 0.5, 0.5)", "distance_to_the_next_valence_band_eV": 0.0}, "ground_state": {"method": "r²SCAN+rVV10", "program": "dft", "energy_above_hull_meV_per_atom": 14, "magnetic_order": "none"}, "notes_on_the_results": {"notes": ["Two bands meet at the conduction bottom, to within 5 meV.", "Holes, whose edge lies at the zone-boundary point k = (0.5, 0.5, 0.5): 2.30 mₑ along a, 43.6 along c and 130 along b, with a harmonic mean of 6.46. Their density-of-states mass, with all bands and valleys, is 11.6 mₑ. Two bands meet at the edge, to within 5 meV."]}, "run_times": {"this_property": ["r²SCAN+rVV10 single point with band energies, 6 runs (20 atoms, 24 k-points): from 16 s (bands at 26 k-points) to 44 s (bands at 320 k-points) on 16 vCPUs (Intel Xeon), summing to 3.0 min.", "r²SCAN+rVV10 single point with band energies (20 atoms, 24 k-points, bands at 2 k-points): 18 s on 4 vCPUs (Intel Xeon).", "BoltzTraP2, band interpolation and Boltzmann transport (20 atoms, 4 bands, 651 irreducible k-points): 7 s on 4 vCPUs (AMD EPYC).", "Together these used 50 vCPU-minutes."]}}